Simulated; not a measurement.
{"formula": "La2ScVS6", "space_group": "P2_1/c", "property": "lattice thermal conductivity", "of": {"temperature_K": 300}, "method": {"name": "the phonons' Boltzmann equation with three-phonon, four-phonon and isotope scattering but none by spins, and wave-like tunnelling between branches, on forces from r²SCAN", "program": "The DFT code, phono3py 4.13 and FourPhonon 1.3, with our own scripts for the force constants", "known_error": "In our test of r²SCAN near 300 K on 44 crystals that are bonded in three dimensions, it lay typically 13% above single crystals' measured values and 50% above polycrystals', and one in ten was off by a factor of 2. None of those was a metal or a magnet, or held hydrogen."}, "notes": ["The crystal is taken as perfectly ordered, and any mixing of its elements on one kind of site, as in a solid solution, would usually lower the conductivity, and greatly if their masses differ widely.", "The conductivity is a mean over directions, for the perfect lattice as it is at 0 K, whether or not that survives to this temperature.", "The force constants were fitted to the forces in 70 randomly displaced supercells, without the long-range forces of Born charges, for which the crystal's gap in r²SCAN is too narrow.", "The forces are those of the ferromagnetic state that was calculated, at 0 K. Heat that the spins carry is left out, and so is their scattering of phonons. That scattering would lower the lattice's part, above all where the spins are disordered. In our test at 300 K, MnF₂, MnO and MnTe, and NiO and Fe₂O₃ with a U, came out at 0.7 to 1.4 times their measured conductivities, but Cr₂O₃ at 3.4 times.", "The strongest bonds set the cubic forces' share, which says little of a loosely held atom.", "The carriers' medians are weighted by the heat that each mode carries, and that of the free path needn't be the product of the other two. These medians follow whichever modes still carry the heat, so more scattering can raise them.", "Branches are counted from the lowest at each wavevector.", "The phonons' mesh has 315 wavevectors, and a listed mode's share of the heat is that of all its equivalent wavevectors together. The modes nearest Γ also stand for the longer waves that the mesh misses, so their shares, and those of the lowest frequencies, depend on the mesh.", "Tunnelling between branches is in the conductivity, and is left out of the shares of the heat and of the medians.", "An element's sites are numbered in the order in which the structure lists them.", "The heat capacity and the diffusivity too are the vibrations' alone.", "Wavevectors q are in the reciprocal axes of the conventional cell.", "The remaining notes are on the crystal's structure and ground state.", "r²SCAN can choose the wrong magnetic order, or give one to a crystal that really has none."], "caution": "The crystal's structure or ground state is in some doubt; see the notes after the results.", "values": {"conductivity_W_per_m_K": 2.6, "conductivity_by_axis_W_per_m_K": {"a": 2.0, "b": 2.6, "c": 2.9}, "principal_conductivities_W_per_m_K": [2.0, 2.6, 3.1], "isotopically_pure_conductivity_W_per_m_K": 2.6, "conductivity_in_100_nm_grains_W_per_m_K": 1.9, "conductivity_by_axis_within_one_100_nm_grain_W_per_m_K": {"a": 1.5, "b": 1.9, "c": 2.1}, "frequency_below_which_heat_is_carried_in_100_nm_grains_cm-1": {"50%": 57, "90%": 225}, "percent_of_heat_by_the_lowest_three_branches_in_100_nm_grains": 55, "lattice_thermal_diffusivity_mm2_per_s": 1.5, "isochoric_heat_capacity_MJ_per_m3_K": 1.74, "heat_carriers": {"median_free_path_nm": 30, "median_speed_km_per_s": 2.4, "median_lifetime_ps": 12, "percent_of_heat_capacity_that_carries_half_the_heat": 0.7}, "frequency_below_which_heat_is_carried_cm-1": {"50%": 49, "90%": 185}, "percent_of_heat_by_frequency_cm-1": {"0 to 50": 56, "50 to 100": 22, "100 to 150": 9, "150 to 200": 4, "200 to 250": 3, "250 to 300": 3, "over 300": 3}, "percent_of_heat_by_branch": {"1": 19, "2": 23, "3": 25, "4": 5, "5": 1, "6": 1, "7 to 60": 26}, "modes_that_carry_the_most_heat": [{"branch": 3, "at": "q = (0, 1/7, 1/5)", "equivalent_wavevectors": 4, "frequency_cm-1": 55, "speed_km_per_s": 4.9, "lifetime_ps": 17, "percent_of_heat": 3.4}, {"branch": 3, "at": "q = (1/9, 0, −1/5)", "equivalent_wavevectors": 2, "frequency_cm-1": 33, "speed_km_per_s": 5.0, "lifetime_ps": 29, "percent_of_heat": 3.2}, {"branch": 3, "at": "q = (1/9, 0, 0)", "equivalent_wavevectors": 2, "frequency_cm-1": 33, "speed_km_per_s": 4.6, "lifetime_ps": 29, "percent_of_heat": 2.9}, {"branch": 3, "at": "q = (0, 1/7, 0)", "equivalent_wavevectors": 2, "frequency_cm-1": 37, "speed_km_per_s": 5.2, "lifetime_ps": 20, "percent_of_heat": 2.8}, {"branch": 2, "at": "q = (0, 1/7, 0)", "equivalent_wavevectors": 2, "frequency_cm-1": 23, "speed_km_per_s": 3.4, "lifetime_ps": 47, "percent_of_heat": 2.8}, {"branch": 3, "at": "q = (1/9, 1/7, −1/5)", "equivalent_wavevectors": 4, "frequency_cm-1": 49, "speed_km_per_s": 4.7, "lifetime_ps": 14, "percent_of_heat": 2.6}, {"branch": 3, "at": "q = (0, 0, 1/5)", "equivalent_wavevectors": 2, "frequency_cm-1": 39, "speed_km_per_s": 4.9, "lifetime_ps": 21, "percent_of_heat": 2.5}, {"branch": 3, "at": "q = (1/9, 1/7, 0)", "equivalent_wavevectors": 4, "frequency_cm-1": 50, "speed_km_per_s": 4.6, "lifetime_ps": 13, "percent_of_heat": 2.3}], "heat_capacity_weighted_anharmonic_linewidth_percent_of_frequency": 2.1, "cubic_forces_at_classical_thermal_displacements_percent_of_harmonic": 18, "four_phonon_percent_of_heat_carrying_phonons_scattering": 4, "tunnelling_percent_of_conductivity": 12}, "structure": {"cell": {"a": 6.491, "b": 7.108, "c": 11.44, "beta": 124.08}, "sites": [["La", "4e", 0.2832, 0.092, 0.7505], ["Sc", "2a", 0, 0, 0], ["V", "2d", 0.5, 0, 0.5], ["S", "4e", 0.1508, 0.0235, 0.2568], ["S", "4e", 0.242, 0.6866, 0.0525], ["S", "4e", 0.3746, 0.1957, 0.0526]], "relaxed_in": "r²SCAN", "starting_structure": "a calculated one from the Alexandria database"}, "ground_state": {"method": "r²SCAN", "program": "dft", "energy_above_hull_meV_per_atom": 14, "magnetic_order": "ferromagnetic"}, "notes_on_the_results": {"notes": ["The direction of the lowest principal value lies 8° from a.", "The conductivity would be 4% higher without four-phonon scattering, and unchanged in the relaxation-time approximation.", "Our own correction for the longest sound waves, which phono3py's mesh samples poorly, gives 14% of the conductivity.", "The grains' walls are taken to scatter every phonon. The conductivity in grains includes 0.30 W/(m K) of tunnelling, which was calculated again with the walls' scattering added to the modes' widths. The values by axis within one grain include tunnelling.", "Tunnelling isn't calculated again for the mean values without four-phonon scattering and with one isotope of each element, but is held at 0.30 W/(m K).", "By the fitted force constants, the lowest optical mode at Γ is 65 cm⁻¹, with 65% of its kinetic energy on La and 22% on S (11% on S2); and the lowest mode of the waves that double the cell, at q = (1/2, 0, 0), is 43 cm⁻¹, moving the atoms mostly along a, with 68% of its kinetic energy on La and 25% on S (18% on S1). A mode can be low because its atoms are heavy, so these shares needn't show which atom is held most loosely.", "A separate calculation of its harmonic spectrum, by frozen waves, found no imaginary mode at its own wavevectors.", "The remaining notes are on the crystal's structure and ground state.", "The gap depends on the magnetic order: on the k-points of the final runs in r²SCAN, an order with opposed spins at +1.4 meV per V has a gap about 0.3 eV wider than the given order's.", "Calculated moments can open a gap as narrow as this crystal's in one that is really a metal, as r²SCAN's do in TaSe₂, though a real gap may also be wider."]}, "run_times": {"this_property": ["Drawing of randomly displaced supercells: 2 s on 4 vCPUs (AMD EPYC).", "r²SCAN single point, 72 runs (spin-polarised): from 99 s (60 atoms, 18 k-points) to 17 min (100 atoms, 16 k-points) on 16 vCPUs, summing to 8.6 h.", "r²SCAN single point, 2 runs (100 atoms, 40 k-points, spin-polarised): 7.6 to 17 min each on 32 vCPUs (AMD EPYC).", "phono3py and FourPhonon, phonon Boltzmann transport with three-phonon scattering and randomly sampled four-phonon processes, after a fit of force constants to given forces (20 atoms, 315 three-phonon q-points): 5.0 min on 16 vCPUs (Intel Xeon).", "Together these used 151 vCPU-hours."]}}